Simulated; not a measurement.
{"formula": "CeIrI", "space_group": "P-3m1", "property": "Mössbauer parameters", "of": {"nucleus": "193Ir"}, "method": {"name": "r²SCAN+rVV10", "program": "dft", "known_error": "These runs use the DFT code's usual PAW data, as the ground state did."}, "notes": ["The hyperfine field rests on the calculated magnetic order, leaves out its orbital and dipolar parts, which can be as large, and isn't given as a value. It has hardly been tested at this nucleus, and may be several times off.", "Spin–orbit coupling is left out, which can move the gradients at and beside Ce, Ir and I. In our tests it moved some heavy elements' by next to nothing, and Bi's in Bi₂Se₃ by over half.", "The gradients are those of the magnetic state, whose order, uneven filling of the orbitals or slight distortion can give a site a gradient or an asymmetry that the structure's symmetry forbids.", "The remaining notes are on the crystal's structure and ground state.", "r²SCAN leaves the 4f electron of trivalent Ce at the Fermi level, which can make an insulator a metal. A partly filled 4f shell has several states in r²SCAN, and a calculation can end in one that is up to 0.1 eV per atom above the lowest.", "Without a U, r²SCAN+rVV10 can turn an insulating oxide or halide with moments into a metal.", "r²SCAN+rVV10 can give a metal moments that are too large, or that the real one lacks, and can choose the wrong order."], "caution": "The crystal's structure or ground state is in some doubt; see the notes after the results.", "structure": {"cell": {"a": 4.338, "c": 11.415}, "sites": [["Ce", "2c", 0, 0, 0.1644], ["Ir", "2d", "1/3", "2/3", 0.0036], ["I", "2d", "1/3", "2/3", 0.6479]], "relaxed_in": "r²SCAN+rVV10", "starting_structure": "a calculated one, made by putting other elements into a structure from the Materials Project or the Crystallography Open Database and relaxing it with the learned potential PET-OMat"}, "values": {"sites": {"Ir": {"isomer_shift_mm_per_s": 2.36, "quadrupole_splitting_mm_per_s": 2.04, "Vzz_1e21_V_per_m2": 13.2, "asymmetry": 0, "Vzz_axis": "along c", "contact_hyperfine_field_T": null}}}, "ground_state": {"method": "r²SCAN+rVV10", "program": "dft", "energy_above_hull_meV_per_atom": 18, "magnetic_order": "antiferromagnetic", "kind_of_order_is_decided_in_this_method": false}, "notes_on_the_results": {"notes": ["The parameters are for atoms at rest. Velocities are for the γ ray of 73 keV. The splitting has the sign of eQVzz, for the ground level's tabulated quadrupole moment Q of +751 mb (Stone, IAEA, INDC(NDS)-0833, 2021).", "At Ir the calculation gives a contact hyperfine field of size 12.6 T.", "By Löwdin's projections in the DFT code, Ir's d orbitals hold 8.02 electrons, and dxy + dx²−y² − (dxz + dyz)/2 − dz² is −0.33, with z along the axis of Vzz. These counts move charge from anions to cations, so they compare only between sites with like neighbours, and to about 0.03 electron. A positive imbalance makes Vzz more positive, but uneven p orbitals, which aren't counted, often outweigh it.", "The isomer shift is against Ir metal, from the density at the nucleus by a straight line that is fitted to the measured shifts of 7 sites. So few sites make the known error itself unsure, and five of them are complex ions, which we calculated in salts of our own choice.", "The remaining notes are on the crystal's structure and ground state.", "The magnetic order is undecided, since the states that were compared may fill their orbitals differently."]}, "run_times": {"this_property": ["r²SCAN+rVV10 single point with electric field gradients (12 atoms, 576 k-points, spin-polarised): 88 s on 16 vCPUs (Intel Xeon).", "r²SCAN+rVV10 single point with electric field gradients on a coarser k-mesh as a check (12 atoms, 288 k-points, spin-polarised): 1.7 min on 4 vCPUs (Intel Xeon).", "r²SCAN+rVV10 single point (12 atoms, 288 k-points, spin-polarised): 81 s on 16 vCPUs (Intel Xeon).", "Together these used 52 vCPU-minutes."]}}